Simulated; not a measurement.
{"formula": "Li6NiBr8", "space_group": "Fm-3m", "property": "refractive index and optical absorption", "method": {"name": "r²SCAN+U by independent particles, moved to HSE06's gap, without excitons, local fields, phonons or spin–orbit coupling", "program": "dft", "known_error": "We have no test on magnets, and in our tests on 54 other crystals with direct gaps over 1.2 eV, it missed the refractive index measured below the gap by 3% on average."}, "notes": ["In a magnet one shift for all transitions is crude, and those within an ion's own shell, which colour many such crystals, are missing. Its magnetic order, with its orbitals, has less symmetry than the given structure, and so adds to any difference between polarisations. Domains, or warmth, would average that part out.", "The onsets share the error of HSE06's gap. In our tests on 44 magnetic insulators of 3d metals, HSE06 missed the measured gap, mostly an edge of absorption, by 0.7 eV on average, and was usually too wide.", "The remaining notes are on the crystal's structure and ground state.", "In our tests on five chlorides and bromides, the gap in r²SCAN with a U was up to 1.5 eV too narrow.", "r²SCAN+U can choose the wrong magnetic order, or give one to a crystal that really has none."], "caution": "Some of these results are doubtful; see the notes after them.", "structure": {"cell": {"a": 10.906}, "sites": [["Li", "24d", 0, 0.25, 0.25], ["Ni", "4a", 0, 0, 0], ["Br", "8c", 0.25, 0.25, 0.25], ["Br", "24e", 0.2374, 0, 0]], "relaxed_in": "r²SCAN+U (U = 2.4 eV on Ni)", "starting_structure": "a calculated one, made by putting other elements into a structure from the Materials Project or the Crystallography Open Database and relaxing it with the learned potential PET-OMat"}, "values": {"refractive_index_at_long_wavelengths": 1.84, "electronic_permittivity": 3.37, "refractive_index_at_589_nm": 1.87, "abbe_number": 31, "onset_of_direct_absorption_at_1_per_μm_eV": 3.92, "onset_above_band_gap_eV": 0.21, "onset_of_direct_absorption_at_10_per_μm_eV": 4.21, "direct_absorption_at_589_nm_per_μm": 0, "efficiency_of_an_ideal_solar_cell_0.5_μm_thick_by_direct_absorption_percent": 0.1}, "ground_state": {"method": "r²SCAN+U", "program": "dft", "energy_above_hull_meV_per_atom": 8, "magnetic_order": "antiferromagnetic"}, "notes_on_the_results": {"notes": ["Every transition is moved up by 0.93 eV, which makes the least direct gap 3.80 eV, as in HSE06. The band gap in HSE06 is 3.70 eV, and without phonons nothing is absorbed between the two.", "The transition across r²SCAN+U's least direct gap is forbidden or nearly so: its Kane energy 2|p|²/m is under 0.01 eV. No transition at that point up to 3.0 eV higher has a mean Kane energy of 1 eV.", "Some polarisation reaches 1 per μm at 3.87 eV, and at 3.96 eV all of them do, a spread of 0.09 eV. In between, the strongest absorption falls back to 1.3 per μm, at 3.96 eV.", "Up to 11 eV, the mean ε₂, smoothed by 0.1 eV, has 5 peaks, of which the lowest in energy and the most prominent are 0.91 at 4.3 eV, 0.73 at 6.7 eV, 8.0 at 9.5 eV and 7.2 at 10.4 eV.", "The order of its spins splits polarisations that the given structure makes alike, so the spread of the onsets is unsure, and the birefringence may owe something to that order."]}, "run_times": {"this_property": ["HSE06 single point with band energies (30 atoms, 18 k-points, bands at 6 k-points, spin-polarised): 28 s on 32 vCPUs (Intel Xeon).", "r²SCAN+U single point with independent-particle optics (30 atoms, 64 k-points, 224 bands, k·p interpolation between the k-points, spin-polarised): 53 s on 16 vCPUs (AMD EPYC).", "r²SCAN+U single point with independent-particle optics (30 atoms, 64 k-points, 1 k-point for the optics, 66 empty bands, spin-polarised): 15 s on 16 vCPUs (AMD EPYC).", "Together these used 33 vCPU-minutes."]}}